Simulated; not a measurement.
{"formula": "HoN", "space_group": "Fm-3m", "property": "relaxed structure and ground state", "method": {"name": "vdW-DF2", "program": "VASP 6.6.1", "in_general": "The crystal is relaxed with density functional theory in VASP, a plane-wave PAW code, using vdW-DF2, a nonlocal van der Waals functional, with spin. DFT starts from a learned potential's guess (PET-MAD or PET-OMat) where that lies near the starting structure, and from the starting structure too where the guess goes far. A few collinear magnetic orders are tried wherever a moment survives, and the relaxation keeps the starting symmetry unless such an order lowers it. All this is at 0 K, for perfectly ordered crystals, without zero-point energy, spin–orbit coupling or a Hubbard U. VASP gives the energies, forces and stresses, and our own optimiser moves the atoms and the cell, with the stress corrected for the finite cutoff.", "caveats": ["Holding 4f in the core can leave false steps in formation energy against La and Lu, which keep it in the valence. We haven't measured them in vdW-DF2. A frozen 4f shell overstates the lanthanides' contraction. In our r²SCAN tests against measured cells, insulators' volumes were typically 2% too large with Pr or Nd and 1 to 2% too small with Dy to Tm, against 0.5% too large with Y, La or Lu.", "Our PAW files hold the 4f electrons of Ho in the core, as those of a trivalent ion, so its 4f moments and levels are left out unless a method treats that shell by name."]}, "notes": ["Ho is calculated as trivalent, with its 4f electrons held in the core, so their moment and levels are left out.", "Holding 4f in the core can leave false steps in formation energy against La and Lu, which keep it in the valence. We haven't measured them in vdW-DF2. A frozen 4f shell overstates the lanthanides' contraction. In our r²SCAN tests against measured cells, insulators' volumes were typically 2% too large with Pr or Nd and 1 to 2% too small with Dy to Tm, against 0.5% too large with Y, La or Lu."], "values": {"volume_Å3_per_atom": 15.33, "density_g_per_cm3": 9.69, "formation_energy_eV_per_atom": -1.821, "band_gap_eV": 0.34, "least_direct_gap_eV": 0.73, "magnetic_order_without_4f_moments": "none"}, "structure": {"cell": {"a": 4.968}, "sites": [["Ho", "4a", 0, 0, 0], ["N", "4b", 0.5, 0.5, 0.5]], "relaxed_in": "vdW-DF2", "starting_structure": "a measured one from the Crystallography Open Database", "before_relaxation": {"space_group": "Fm-3m", "cell": {"a": 4.87}, "sites": [["Ho", "4a", 0, 0, 0], ["N", "4b", 0.5, 0.5, 0.5]]}}, "measured": ["Measured at an unlisted temperature: a = 4.870 Å (Child et al., Physical Review 131, 922, 1963; COD 1537714). The relaxed volume is 6.2% larger."], "notes_on_the_results": {"notes": ["Relaxed HoN: space group Fm-3m, 2 atoms in the primitive cell, 15.33 Å³ per atom, 9.69 g/cm³", "Neighbours: Ho has 6 N at 2.48 Å and 12 Ho at 3.51 Å [HoN₆ octahedron]. N has 6 Ho at 2.48 Å.", "Formation energy: −1.821 eV per atom, from hcp Ho (space group P6_3/mmc) and N₂ molecules.", "Magnetism: no moments survive from a start with parallel spins. Ho's 4f moment is left out, since its 4f electrons are held in the core.", "Band gap (vdW-DF2): 0.34 eV, indirect, from Γ to X. The least direct gap is 0.73 eV, at X."]}, "run_times": {"this_calculation": ["VASP, vdW-DF2 single point, 3 runs (2 atoms): from 10 s (6×6×6 k-mesh, spin-polarised, light settings) to 20 s (12×12×12 k-mesh) on 16 vCPUs, summing to 42 s.", "The learned potential PET-OMat, finite-difference Hessian to precondition DFT's relaxation (2 atoms): 7 s on 4 vCPUs (AMD EPYC).", "VASP, vdW-DF2 relaxation (2 atoms, 7×7×7 k-mesh, 3 steps): 20 s on 16 vCPUs (Intel Xeon).", "VASP, vdW-DF2 single point with band energies (2 atoms, 9×9×9 k-mesh, bands at 146 k-points): 22 s on 16 vCPUs (AMD EPYC).", "Together these used 23 vCPU-minutes."]}}